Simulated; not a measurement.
{"formula": "Y3Ga11", "space_group": "Immm", "property": "Bader charges", "method": {"name": "r²SCAN, with Bader's analysis of the density", "program": "our DFT code", "known_error": "In our tests on over 100 crystals, our DFT code's and VASP's mean charges of an element differed by 0.01 e in the median, and by about 0.3 e at most, in perchlorates, where our DFT code's match a calculation with all the electrons."}, "notes": ["Sites are numbered by element in the order of the structure's list, and are given only where an element's atoms differ by 0.05 e or more.", "A Bader charge is not an oxidation state: in a salt it's usually smaller, and in an alloy it also counts how the atoms share the space.", "Our own script averages the atoms' charges, and gives any maximum of the density on a bond between two like atoms of a non-metal or metalloid to those atoms.", "Electrons between the atoms, as in an electride, count as an atom's unless the density has a maximum there."], "structure": {"cell": {"a": 4.263, "b": 9.779, "c": 12.695}, "sites": [["Y", "2a", 0, 0, 0], ["Y", "4i", 0, 0, 0.3229], ["Ga", "2d", 0.5, 0, 0.5], ["Ga", "4h", 0, 0.2164, 0.5], ["Ga", "8l", 0, 0.2705, 0.1446], ["Ga", "8l", 0, 0.3736, 0.3351]], "relaxed_in": "r²SCAN", "starting_structure": "a calculated one from the Alexandria database"}, "values": {"mean_charges_e": {"Y": 1.59, "Ga": -0.43}, "charges_of_unlike_sites_e": {"Ga1": -0.37, "Ga2": -0.36, "Ga3": -0.41, "Ga4": -0.51}, "mean_basin_volumes_Å3": {"Y": 16.6, "Ga": 19.5}}, "ground_state": {"method": "r²SCAN", "program": "our DFT code", "energy_above_hull_meV_per_atom": 43, "magnetic_order": "none"}, "run_times": {"this_property": ["Our DFT code, r²SCAN single point with Bader charges (14 atoms, 324 k-points): 15 s on 16 vCPUs (AMD EPYC)."]}}